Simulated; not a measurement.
{"formula": "Mg5Zn", "space_group": "P4/mmm", "property": "surface energy and work function", "of": {"face": "(1 0 3)", "termination": "Mg, with Mg at 0.11 Å and MgZn at 0.20 Å beneath it as cut"}, "method": {"name": "r²SCAN on a slab", "program": "dft", "known_error": "In our r²SCAN tests, work functions were 0.2 eV too low on average and up to 0.7 (37 faces of 16 crystals), and five elements' mean surface energies within 21% of measurement; compounds' are untested."}, "notes": ["The surface stress is rough: in our test on one face of a metal, it went from 0.8 to 1.9 N/m with the mesh and the thickness.", "The cut breaks 26.1 Mg–Mg (3.16 to 3.18 Å), 8.0 Mg–Zn (2.84 Å) and 2.0 Zn–Zn (3.18 Å) bonds per nm², for the two new faces together.", "The slab is bare and stoichiometric. A learned potential (PET-OMat) chose its cut and starting positions, from which r²SCAN relaxed it. A reconstruction may have been missed, and no other thickness was tried."], "structure": {"cell": {"a": 3.18, "c": 12.398}, "sites": [["Mg", "1a", 0, 0, 0], ["Mg", "2g", 0, 0, 0.3603], ["Mg", "2h", 0.5, 0.5, 0.1789], ["Zn", "1d", 0.5, 0.5, 0.5]], "relaxed_in": "r²SCAN", "starting_structure": "a calculated one from the Alexandria database", "slab": {"atoms": 30, "thickness_A": 12.6, "surface_cell": {"a": 3.18, "b": 15.64, "gamma": 90.0}}}, "values": {"surface_energy_J_per_m2": 0.64, "work_function_eV": 3.86, "tensile_surface_stress_averaged_over_directions_N_per_m": 1.2, "outer_atoms_move_out_from_slab_middle_A": {"Mg": 0.04}}, "ground_state": {"method": "r²SCAN", "program": "dft", "energy_above_hull_meV_per_atom": 32, "magnetic_order": "none"}, "run_times": {"this_property": ["The learned potential PET-OMat, first guess at the structure, which DFT may not use (6 atoms): 10 s on 4 vCPUs (AMD EPYC).", "The learned potential PET-OMat, screening and relaxations of candidate slabs, 3 runs (at most 112 atoms): from 19 s (1 face) to 2.9 min (14 faces) on 16 vCPUs, summing to 4.6 min.", "r²SCAN relaxation in a fixed cell, 4 runs (cell with vacuum): from 54 s (30 atoms, 36 k-points, 4 steps) to 78 s (60 atoms, 24 k-points, 4 steps) on 16 vCPUs (Intel Xeon), summing to 4.3 min.", "r²SCAN relaxation in a fixed cell, 2 runs (6 atoms, 144 k-points, cell with vacuum, 4 steps): 18 s each on 4 vCPUs (Intel Xeon).", "r²SCAN single point, 5 runs: from 31 s (12 atoms, 1,071 k-points) to 79 s (30 atoms, 85 k-points, cell with vacuum) on 16 vCPUs, summing to 4.7 min.", "r²SCAN single point, 5 runs (6 atoms): from 16 s (289 k-points, cell with vacuum) to 32 s (1,768 k-points) on 4 vCPUs (Intel Xeon), summing to 1.8 min.", "Together these used 3.8 vCPU-hours.", "These runs were for 6 cuts of its faces together."]}}